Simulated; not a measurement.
{"formula": "NiIr8", "space_group": "I4/mmm", "property": "phonon-limited electrical resistivity", "method": {"name": "Harmonic phonons and their coupling to the electrons by linear response in PBEsol, with spin–orbit coupling, and then the Boltzmann equation, whose result our own script scales to the converged plasma energy", "program": "dft", "known_error": "In our tests on 16 heavy metals it gave 0.6 to 1.3 times the measured resistivities, and typically 0.85 times."}, "notes": ["Its metals are perfectly ordered here, and a real alloy of them may not be. The resistivity is the ordered model's. Scattering by disorder is left out, and can far outweigh the phonons', so the disordered alloy's may be many times higher.", "The mesh of phonons stands for a supercell 11 Å wide. The electrons' smearing of 0.4 eV, with which the phonons were calculated, can hide a weak charge-density wave. For the sums over the Fermi surface, the phonons and their coupling were interpolated onto a much denser mesh.", "The resistivity that is given without an axis is the inverse of the conductivity's mean over directions, the mean free path is a mean too, and the plasma energy a root mean square.", "Spin fluctuations are left out, and if they are strong here they would add to the resistivity.", "In our tests on 19 superconductors, which were without spin–orbit coupling, λ in PBEsol missed the value inferred from experiment by a factor of 1.4 on average.", "It's in PBEsol since we don't run r²SCAN's linear response with spin–orbit coupling."], "caution": "Some of these results are doubtful; see the notes after them.", "values": {"resistivity_300K_microohm_cm": 19, "resistivity_by_axis_300K_microohm_cm": {"a": 19, "c": 18}, "resistivity_rise_300K_percent_per_K": 0.36, "resistivity_77K_microohm_cm": 2.8, "resistivity_of_8nm_wire_along_best_of_three_axes_300K_microohm_cm": 26, "current_weighted_mean_free_path_300K_nm": 4.2, "drude_lifetime_300K_fs": 9.3, "electronic_thermal_conductivity_by_wiedemann_franz_300K_W_per_m_K": 39, "plasma_energy_eV": 5.3, "plasma_energy_by_axis_eV": {"a": 5.2, "c": 5.5}, "root_mean_square_fermi_speed_1e6_m_per_s": 0.37, "states_of_both_spins_at_fermi_level_per_eV_per_atom": 1.1, "electron_phonon_coupling_lambda": 0.44, "transport_electron_phonon_coupling": 0.45, "phonon_energy_below_which_half_of_the_transport_coupling_lies_meV": 18, "phonon_energy_below_which_half_of_the_resistivity_at_77K_lies_meV": 17}, "structure": {"cell": {"a": 8.09, "c": 3.816}, "sites": [["Ni", "2a", 0, 0, 0], ["Ir", "8h", 0.3329, 0.3329, 0], ["Ir", "8i", 0.3329, 0, 0]], "relaxed_in": "r²SCAN", "starting_structure": "a calculated one from the Alexandria database"}, "ground_state": {"method": "r²SCAN", "program": "dft", "energy_above_hull_meV_per_atom": 33, "magnetic_order": "none"}, "notes_on_the_results": {"notes": ["The values aren't for the structure given, but for the one to which it relaxes again in PBEsol without spin–orbit coupling, where its volume is 1.1% smaller.", "In μΩ cm, the resistivity is 1207 times the transport coupling, λ_tr, over the square of the plasma energy in eV, times 0.96 for how fully 300 K excites the phonons, and times 1.01 for the rest: the current favours the states that scatter least, and the bands change within kT of the Fermi level. The rise with temperature and the value at 77 K are by Ziman's formula, which at 77 K lay 10 to 80% above the full Boltzmann equation in our tests.", "The wire is a square one along c, the best of three directions at right angles, whose walls scatter every electron diffusely. Wires in other directions may differ: in our two tests on cubic metals, they gave up to 7% more in NiAl, and about twice as much in ReO₃.", "The mean free path isn't scaled to the converged plasma energy, and its convergence with the mesh for the Fermi surface wasn't checked. With an eighth of the points on the mesh for the Fermi surface, the resistivity comes out within 1%, and the wire's differs by under 1%. The full mesh's density of states is within 3% of the converged one. The phonons' own mesh wasn't refined. The phonons were calculated directly at none of the wavevectors that would double the primitive cell, so an instability there could be missed."]}, "run_times": {"this_property": ["PBEsol single point, 2 runs (9 atoms): 6 s (81 k-points) and 9 s (648 k-points) on 4 vCPUs (AMD EPYC).", "PBEsol relaxation (9 atoms, 320 k-points, 6 steps): 14 s on 4 vCPUs (AMD EPYC).", "PBEsol+SOC DFPT electron–phonon coupling with its ground state, Boltzmann resistivity and Eliashberg equations (9 atoms, 9×9×9 k-mesh, 3×3×3 q-mesh, 22×22×22 fine k- and q-mesh): 10 h on 60 vCPUs (Intel Xeon).", "Together these used 622 vCPU-hours."]}}